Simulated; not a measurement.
{"formula": "Na2Au2SeS", "space_group": "Amm2", "property": "refractive index and optical absorption", "method": {"name": "r²SCAN by independent particles, moved to HSE06's gap, without excitons, local fields, phonons or spin–orbit coupling", "program": "dft", "known_error": "In our tests on 54 crystals with direct gaps over 1.2 eV, it missed the refractive index measured below the gap by 3% on average, while Abbe numbers were about a quarter too high, and absorption near the edge was often only half the measured."}, "notes": ["If p, d or f levels of Au form a band edge, spin–orbit coupling mixes them, which can brighten a weak or forbidden transition, though not one that parity forbids, and can shrink the spread between polarisations.", "The onsets share the error of HSE06's gap. In our tests on 150 semiconductors to which it gave 1 to 4 eV, HSE06 missed the measured gap by 0.3 eV on average, and was up to about 1 eV too narrow in ionic ones.", "Coordinates of k are in the reciprocal axes of the conventional cell.", "The remaining notes are on the crystal's structure and ground state.", "The gap in r²SCAN is typically 20 to 30% too narrow, by our tests."], "caution": "Some of these results are doubtful; see the notes after them.", "values": {"refractive_index_at_long_wavelengths": 2.35, "electronic_permittivity": 5.51, "refractive_index_at_589_nm": 2.5, "refractive_index_at_589_nm_by_polarisation": {"along a": 2.77, "along b": 2.23, "along c": 2.48}, "birefringence_at_long_wavelengths": 0.458, "birefringence_at_589_nm": 0.537, "abbe_number": 11, "onset_of_direct_absorption_at_1_per_μm_eV": 3.26, "onset_above_band_gap_eV": 0.43, "onset_of_direct_absorption_at_10_per_μm_eV": 3.62, "direct_absorption_at_589_nm_per_μm": 0, "efficiency_of_an_ideal_solar_cell_0.5_μm_thick_by_direct_absorption_percent": 2.8}, "structure": {"cell": {"a": 7.23, "b": 5.636, "c": 7.133}, "sites": [["Na", "2a", 0, 0, 0], ["Na", "2b", 0.5, 0, 0.263], ["Au", "4c", 0.2564, 0, 0.6401], ["Se", "2a", 0, 0, 0.419], ["S", "2b", 0.5, 0, 0.8504]], "relaxed_in": "r²SCAN", "starting_structure": "a calculated one from the Open Quantum Materials Database"}, "ground_state": {"method": "r²SCAN", "program": "dft", "energy_above_hull_meV_per_atom": 27, "magnetic_order": "none"}, "notes_on_the_results": {"notes": ["Every transition is moved up by 0.55 eV, which makes the least direct gap 3.05 eV, as in HSE06. The band gap in HSE06 is 2.82 eV, and without phonons nothing is absorbed between the two.", "The transition across r²SCAN's least direct gap, at a point near k = (0, 0, 0.1), is weak: its Kane energy 2|p|²/m is 0.75 eV, as a mean over polarisations (0.00 along a, 2.2 along b and 0.00 along c). The first transition at that point whose mean Kane energy is 1 eV or more lies 1.59 eV higher.", "Some polarisation reaches 1 per μm at 3.06 eV, and at 3.30 eV all of them do, a spread of 0.23 eV. By axis, it is first reached at 3.27 eV along a, 3.06 eV along b and 3.30 eV along c.", "Up to 10 eV, the mean ε₂, smoothed by 0.1 eV, has a peak of 12 at 4.8 eV.", "Sunlight (AM1.5G) offers 2.9 mA/cm² above the band gap of 2.82 eV, of which a film 500 nm thick on a mirror, with no reflection at its front, absorbs 1.2 by direct transitions. With only the radiative loss of a perfect absorber with that gap, a film's efficiency would be 2.8%.", "Spin–orbit coupling, which is left out, narrows the least direct gap by 0.09 eV, and may move the onsets by as much."]}, "run_times": {"this_property": ["HSE06 single point with band energies (6 atoms, 64 k-points, bands at 6 k-points): 27 s on 16 vCPUs (Intel Xeon).", "r²SCAN single point with independent-particle optics (6 atoms, 108 k-points, 67 bands, k·p interpolation between the k-points): 42 s on 4 vCPUs (Intel Xeon).", "r²SCAN single point with independent-particle optics (6 atoms, 108 k-points, 1 k-point for the optics, 13 empty bands): 16 s on 4 vCPUs (Intel Xeon).", "Together these used 11 vCPU-minutes."]}}